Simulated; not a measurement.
{"series": "on α-cristobalite SiO₂(101) with 4.9 single silanols per nm²: ZrCl₄ loses one Cl after another, the first as it arrives from the gas", "what_changes": "the number of ligands already lost", "about": "These values are gathered from the members' own records, and the series may have further members that aren't given here. A pair of members is compared in the methods that have both. The methods disagree on it if two put it in opposite orders, each by more than any stated margin, and it's otherwise too close to tell if one is within that margin. Signs are counted likewise. A percentage is null where the mean size is within the margin. Agreement between methods doesn't show that they're right.", "quantities": [{"quantity": "the barrier from the lowest earlier minimum on the surface to the saddle, in eV", "methods_and_checks": [{"for": ["0"], "about": "Plane-wave PAW DFT on slabs in the DFT code, with no zero-point terms. A learned potential proposed the structures, r²SCAN+rVV10 converged them, and any other method is a single point on those. This sort of step missed our check against measurements. Against 4 measured apparent activation energies, of silanes with silica's OH and of water with Al–CH₃, with zero-point terms added, r²SCAN+rVV10 was off by 0.27 eV on average (31% of their mean size), and too low in 2. On the same structures the error was 0.26 eV (30%) in HSE06-D3(BJ), 0.28 eV (33%) in rev-vdW-DF2, 0.48 eV (56%) in RPBE. Of 5 differences over 0.3 eV between those cases, r²SCAN+rVV10 had the right sign in 3, and was off by 0.45 eV (55%) on average. One reference was measured in supercritical CO₂, and one is our slope through two measured rates. No barrier of a metal precursor, or on a nitride, was checked. As a rough test of energies, one molecule's ligand exchanges in r²SCAN+rVV10 released this share of a whole cycle's measured heat, which includes the film's condensation: 72% for Al₂O₃. RPBE has no dispersion term, so can put a state that dispersion binds, as it does a large adsorbed molecule, far too high. The methods' agreement is therefore also counted without it."}, {"for": ["1"], "about": "Plane-wave PAW DFT on slabs in the DFT code, with no zero-point terms. A learned potential proposed the structures, r²SCAN+rVV10 converged them, and any other method is a single point on those. This sort of step missed our check against measurements. Against 4 measured apparent activation energies, of silanes with silica's OH and of water with Al–CH₃, with zero-point terms added, r²SCAN+rVV10 was off by 0.27 eV on average (31% of their mean size), and too low in 2. On the same structures the error was 0.26 eV (30%) in HSE06-D3(BJ), 0.28 eV (33%) in rev-vdW-DF2, 0.48 eV (56%) in RPBE. Of 5 differences over 0.3 eV between those cases, r²SCAN+rVV10 had the right sign in 3, and was off by 0.45 eV (55%) on average. One reference was measured in supercritical CO₂, and one is our slope through two measured rates. No barrier of a metal precursor, or on a nitride, was checked. As a rough test of energies, one molecule's ligand exchanges in r²SCAN+rVV10 released this share of a whole cycle's measured heat, which includes the film's condensation: 72% for Al₂O₃. RPBE has no dispersion term, so can put a state that dispersion binds, as it does a large adsorbed molecule, far too high. The methods' agreement is therefore also counted without it. A value “on a cluster” is a hybrid's on the slab, corrected to the named method on a cluster that is cut from it, and so isn't independent of that hybrid's."}], "members": [{"member": "0", "note": "Its own record lists a doubt. Its saddle is very loose, or another motion's.", "r²SCAN+rVV10": 0.67, "HSE06-D3(BJ)": 0.65, "rev-vdW-DF2": 0.58, "RPBE": 0.56, "ωB97M-V": 0.62}, {"member": "1", "r²SCAN+rVV10": 0.68, "CCSD(T) on a cluster": 0.76, "HSE06-D3(BJ)": 0.7, "rev-vdW-DF2": 0.62, "RPBE": 0.61, "ωB97M-V": 0.79}], "agreement": {"margin": 0.03, "all methods but RPBE and CCSD(T) on a cluster": {"on_each_member's_sign": {"agree": 2, "disagree": 0}, "on_each_pair's_order": {"agree": 0, "disagree": 0, "too_close_to_tell": 1}}, "all methods": {"on_each_member's_sign": {"agree": 2, "disagree": 0}, "on_each_pair's_order": {"agree": 0, "disagree": 0, "too_close_to_tell": 1}}, "HSE06-D3(BJ) against r²SCAN+rVV10": {"on_each_member's_sign": {"agree": 2, "disagree": 0}, "on_each_pair's_order": {"agree": 0, "disagree": 0, "too_close_to_tell": 1}, "mean_difference": 0.0, "mean_absolute_difference_as_percent_of_the_mean_size": 3.0, "mean_absolute_difference_in_changes_between_members_as_percent_of_their_mean_size": null}, "rev-vdW-DF2 against r²SCAN+rVV10": {"on_each_member's_sign": {"agree": 2, "disagree": 0}, "on_each_pair's_order": {"agree": 0, "disagree": 0, "too_close_to_tell": 1}, "mean_difference": -0.075, "mean_absolute_difference_as_percent_of_the_mean_size": 11.1, "mean_absolute_difference_in_changes_between_members_as_percent_of_their_mean_size": null}, "ωB97M-V against r²SCAN+rVV10": {"on_each_member's_sign": {"agree": 2, "disagree": 0}, "on_each_pair's_order": {"agree": 0, "disagree": 0, "too_close_to_tell": 1}, "mean_difference": 0.03, "mean_absolute_difference_as_percent_of_the_mean_size": 11.9, "mean_absolute_difference_in_changes_between_members_as_percent_of_their_mean_size": null}, "RPBE against r²SCAN+rVV10": {"on_each_member's_sign": {"agree": 2, "disagree": 0}, "on_each_pair's_order": {"agree": 0, "disagree": 0, "too_close_to_tell": 1}, "mean_difference": -0.09, "mean_absolute_difference_as_percent_of_the_mean_size": 13.3, "mean_absolute_difference_in_changes_between_members_as_percent_of_their_mean_size": null}}}, {"quantity": "the largest rise on the whole way from the reactants to the products, any desorption included, in eV", "methods_and_checks": [{"for": ["0"], "about": "Plane-wave PAW DFT on slabs in the DFT code, with no zero-point terms. A learned potential proposed the structures, r²SCAN+rVV10 converged them, and any other method is a single point on those. This sort of step missed our check against measurements. Against 4 measured apparent activation energies, of silanes with silica's OH and of water with Al–CH₃, with zero-point terms added, r²SCAN+rVV10 was off by 0.27 eV on average (31% of their mean size), and too low in 2. On the same structures the error was 0.26 eV (30%) in HSE06-D3(BJ), 0.28 eV (33%) in rev-vdW-DF2, 0.48 eV (56%) in RPBE. Of 5 differences over 0.3 eV between those cases, r²SCAN+rVV10 had the right sign in 3, and was off by 0.45 eV (55%) on average. One reference was measured in supercritical CO₂, and one is our slope through two measured rates. No barrier of a metal precursor, or on a nitride, was checked. As a rough test of energies, one molecule's ligand exchanges in r²SCAN+rVV10 released this share of a whole cycle's measured heat, which includes the film's condensation: 72% for Al₂O₃. RPBE has no dispersion term, so can put a state that dispersion binds, as it does a large adsorbed molecule, far too high. The methods' agreement is therefore also counted without it."}, {"for": ["1"], "about": "Plane-wave PAW DFT on slabs in the DFT code, with no zero-point terms. A learned potential proposed the structures, r²SCAN+rVV10 converged them, and any other method is a single point on those. This sort of step missed our check against measurements. Against 4 measured apparent activation energies, of silanes with silica's OH and of water with Al–CH₃, with zero-point terms added, r²SCAN+rVV10 was off by 0.27 eV on average (31% of their mean size), and too low in 2. On the same structures the error was 0.26 eV (30%) in HSE06-D3(BJ), 0.28 eV (33%) in rev-vdW-DF2, 0.48 eV (56%) in RPBE. Of 5 differences over 0.3 eV between those cases, r²SCAN+rVV10 had the right sign in 3, and was off by 0.45 eV (55%) on average. One reference was measured in supercritical CO₂, and one is our slope through two measured rates. No barrier of a metal precursor, or on a nitride, was checked. As a rough test of energies, one molecule's ligand exchanges in r²SCAN+rVV10 released this share of a whole cycle's measured heat, which includes the film's condensation: 72% for Al₂O₃. RPBE has no dispersion term, so can put a state that dispersion binds, as it does a large adsorbed molecule, far too high. The methods' agreement is therefore also counted without it. A value “on a cluster” is a hybrid's on the slab, corrected to the named method on a cluster that is cut from it, and so isn't independent of that hybrid's."}], "members": [{"member": "0", "note": "Its own record lists a doubt.", "r²SCAN+rVV10": 0.75, "HSE06-D3(BJ)": 0.72, "rev-vdW-DF2": 0.65, "RPBE": 0.75, "ωB97M-V": 0.65}, {"member": "1", "r²SCAN+rVV10": 0.8, "CCSD(T) on a cluster": 0.76, "HSE06-D3(BJ)": 0.75, "rev-vdW-DF2": 0.65, "RPBE": 0.61, "ωB97M-V": 0.79}], "agreement": {"margin": 0.03, "all methods but RPBE and CCSD(T) on a cluster": {"on_each_member's_sign": {"agree": 2, "disagree": 0}, "on_each_pair's_order": {"agree": 0, "disagree": 0, "too_close_to_tell": 1}}, "all methods": {"on_each_member's_sign": {"agree": 2, "disagree": 0}, "on_each_pair's_order": {"agree": 0, "disagree": 1}}, "HSE06-D3(BJ) against r²SCAN+rVV10": {"on_each_member's_sign": {"agree": 2, "disagree": 0}, "on_each_pair's_order": {"agree": 0, "disagree": 0, "too_close_to_tell": 1}, "mean_difference": -0.04, "mean_absolute_difference_as_percent_of_the_mean_size": 5.2, "mean_absolute_difference_in_changes_between_members_as_percent_of_their_mean_size": 40.0}, "rev-vdW-DF2 against r²SCAN+rVV10": {"on_each_member's_sign": {"agree": 2, "disagree": 0}, "on_each_pair's_order": {"agree": 0, "disagree": 0, "too_close_to_tell": 1}, "mean_difference": -0.125, "mean_absolute_difference_as_percent_of_the_mean_size": 16.1, "mean_absolute_difference_in_changes_between_members_as_percent_of_their_mean_size": 100.0}, "ωB97M-V against r²SCAN+rVV10": {"on_each_member's_sign": {"agree": 2, "disagree": 0}, "on_each_pair's_order": {"agree": 1, "disagree": 0}, "mean_difference": -0.055, "mean_absolute_difference_as_percent_of_the_mean_size": 7.1, "mean_absolute_difference_in_changes_between_members_as_percent_of_their_mean_size": 180.0}, "RPBE against r²SCAN+rVV10": {"on_each_member's_sign": {"agree": 2, "disagree": 0}, "on_each_pair's_order": {"agree": 0, "disagree": 1}, "mean_difference": -0.095, "mean_absolute_difference_as_percent_of_the_mean_size": 12.3, "mean_absolute_difference_in_changes_between_members_as_percent_of_their_mean_size": 380.0}}}, {"quantity": "the reaction energy, in eV", "methods_and_checks": [{"for": ["0"], "about": "Plane-wave PAW DFT on slabs in the DFT code, with no zero-point terms. A learned potential proposed the structures, r²SCAN+rVV10 converged them, and any other method is a single point on those. This sort of step missed our check against measurements. Against 4 measured apparent activation energies, of silanes with silica's OH and of water with Al–CH₃, with zero-point terms added, r²SCAN+rVV10 was off by 0.27 eV on average (31% of their mean size), and too low in 2. On the same structures the error was 0.26 eV (30%) in HSE06-D3(BJ), 0.28 eV (33%) in rev-vdW-DF2, 0.48 eV (56%) in RPBE. Of 5 differences over 0.3 eV between those cases, r²SCAN+rVV10 had the right sign in 3, and was off by 0.45 eV (55%) on average. One reference was measured in supercritical CO₂, and one is our slope through two measured rates. No barrier of a metal precursor, or on a nitride, was checked. As a rough test of energies, one molecule's ligand exchanges in r²SCAN+rVV10 released this share of a whole cycle's measured heat, which includes the film's condensation: 72% for Al₂O₃. RPBE has no dispersion term, so can put a state that dispersion binds, as it does a large adsorbed molecule, far too high. The methods' agreement is therefore also counted without it."}, {"for": ["1"], "about": "Plane-wave PAW DFT on slabs in the DFT code, with no zero-point terms. A learned potential proposed the structures, r²SCAN+rVV10 converged them, and any other method is a single point on those. This sort of step missed our check against measurements. Against 4 measured apparent activation energies, of silanes with silica's OH and of water with Al–CH₃, with zero-point terms added, r²SCAN+rVV10 was off by 0.27 eV on average (31% of their mean size), and too low in 2. On the same structures the error was 0.26 eV (30%) in HSE06-D3(BJ), 0.28 eV (33%) in rev-vdW-DF2, 0.48 eV (56%) in RPBE. Of 5 differences over 0.3 eV between those cases, r²SCAN+rVV10 had the right sign in 3, and was off by 0.45 eV (55%) on average. One reference was measured in supercritical CO₂, and one is our slope through two measured rates. No barrier of a metal precursor, or on a nitride, was checked. As a rough test of energies, one molecule's ligand exchanges in r²SCAN+rVV10 released this share of a whole cycle's measured heat, which includes the film's condensation: 72% for Al₂O₃. RPBE has no dispersion term, so can put a state that dispersion binds, as it does a large adsorbed molecule, far too high. The methods' agreement is therefore also counted without it. A value “on a cluster” is a hybrid's on the slab, corrected to the named method on a cluster that is cut from it, and so isn't independent of that hybrid's."}], "members": [{"member": "0", "note": "Its own record lists a doubt.", "r²SCAN+rVV10": -0.62, "HSE06-D3(BJ)": -0.72, "rev-vdW-DF2": -0.49, "RPBE": 0.16, "ωB97M-V": -0.74}, {"member": "1", "r²SCAN+rVV10": 0.8, "CCSD(T) on a cluster": 0.72, "HSE06-D3(BJ)": 0.75, "rev-vdW-DF2": 0.65, "RPBE": 0.24, "ωB97M-V": 0.76}], "agreement": {"margin": 0.03, "all methods but RPBE and CCSD(T) on a cluster": {"on_each_member's_sign": {"agree": 2, "disagree": 0}, "on_each_pair's_order": {"agree": 1, "disagree": 0}}, "all methods": {"on_each_member's_sign": {"agree": 1, "disagree": 1}, "on_each_pair's_order": {"agree": 1, "disagree": 0}}, "HSE06-D3(BJ) against r²SCAN+rVV10": {"on_each_member's_sign": {"agree": 2, "disagree": 0}, "on_each_pair's_order": {"agree": 1, "disagree": 0}, "mean_difference": -0.075, "mean_absolute_difference_as_percent_of_the_mean_size": 10.6, "mean_absolute_difference_in_changes_between_members_as_percent_of_their_mean_size": 3.5}, "rev-vdW-DF2 against r²SCAN+rVV10": {"on_each_member's_sign": {"agree": 2, "disagree": 0}, "on_each_pair's_order": {"agree": 1, "disagree": 0}, "mean_difference": -0.01, "mean_absolute_difference_as_percent_of_the_mean_size": 19.7, "mean_absolute_difference_in_changes_between_members_as_percent_of_their_mean_size": 19.7}, "ωB97M-V against r²SCAN+rVV10": {"on_each_member's_sign": {"agree": 2, "disagree": 0}, "on_each_pair's_order": {"agree": 1, "disagree": 0}, "mean_difference": -0.08, "mean_absolute_difference_as_percent_of_the_mean_size": 11.3, "mean_absolute_difference_in_changes_between_members_as_percent_of_their_mean_size": 5.6}, "RPBE against r²SCAN+rVV10": {"on_each_member's_sign": {"agree": 1, "disagree": 1}, "on_each_pair's_order": {"agree": 1, "disagree": 0}, "mean_difference": 0.11, "mean_absolute_difference_as_percent_of_the_mean_size": 94.4, "mean_absolute_difference_in_changes_between_members_as_percent_of_their_mean_size": 94.4}}}]}